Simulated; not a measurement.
{"formula": "NbO2", "space_group": "I4_1/a", "property": "surface energy and band edges", "of": {"face": "(1 0 1)", "termination": "4 O, with Nb at 0.59 Å beneath it as cut"}, "method": {"name": "r²SCAN on a slab", "program": "dft"}, "notes": ["The cut breaks 14.5 Nb–O (2.01 to 2.18 Å) and 1.8 Nb–Nb (2.69 Å) bonds per nm², for the two new faces together.", "The slab is bare and stoichiometric. A learned potential (PET-OMat) chose its cut and starting positions, from which r²SCAN relaxed it.", "The remaining notes are on the crystal's structure and ground state.", "A crystal with this formula and space group has been made, but this one began from another, predicted structure, and needn't have the same arrangement of atoms."], "caution": "Some of these results are doubtful; see the notes after them.", "values": {"surface_energy_J_per_m2": null, "ionisation_energy_eV": null, "electron_affinity_eV": null}, "structure": {"origin_choice": 2, "cell": {"a": 9.688, "c": 5.991}, "sites": [["Nb", "16f", 0.0115, 0.0078, 0.2767], ["O", "16f", 0.1027, 0.4012, 0.0078], ["O", "16f", 0.1094, 0.3851, 0.4868]], "relaxed_in": "r²SCAN", "starting_structure": "a calculated one from the Open Quantum Materials Database", "slab": {"atoms": 72, "thickness_A": 15.3, "surface_cell": {"a": 7.48, "b": 7.48, "gamma": 80.8}}}, "ground_state": {"method": "r²SCAN", "program": "dft", "energy_above_hull_meV_per_atom": 0, "magnetic_order": "none"}, "notes_on_the_results": {"notes": ["More than 3.5 Å below the face, neighbouring atoms move 0.5 Å against each other as the slab relaxes, so it may no longer be a piece of this crystal. So its figures are unreliable, and none is given as a value.", "The remaining notes are on the crystal's structure and ground state.", "At its size, the gap in r²SCAN is typically 20 to 40% too narrow, by our tests, and can be under half the real one."], "on_the_method": {"known_error": "None applies, since it gives no value."}}, "run_times": {"this_property": ["The learned potential PET-OMat, first guess at the structure, which DFT may not use (24 atoms): 11 s on 4 vCPUs (AMD EPYC).", "The learned potential PET-OMat, screening and relaxations of candidate slabs, 3 runs (at most 128 atoms): from 74 s (1 face) to 10 min (12 faces) on 16 vCPUs (AMD EPYC), summing to 13 min.", "r²SCAN relaxation in a fixed cell, 9 runs (cell with vacuum): from 24 s (48 atoms, 16 k-points, 8 steps) to 3.2 min (72 atoms, 49 k-points, 9 steps) on 16 vCPUs (AMD EPYC), summing to 13 min.", "r²SCAN single point, 13 runs: from 18 s (72 atoms, 6 k-points, cell with vacuum) to 3.6 min (96 atoms, 64 k-points, cell with vacuum) on 16 vCPUs (AMD EPYC), summing to 15 min.", "r²SCAN single point, 2 runs (24 atoms): 28 s (105 k-points) and 33 s (112 k-points) on 4 vCPUs (AMD EPYC).", "HSE06 single point with band energies (24 atoms, 81 k-points, bands at 2 k-points): 45 s on 16 vCPUs (AMD EPYC).", "r²SCAN single point with band energies (24 atoms, 81 k-points, bands at 1 k-point): 14 s on 4 vCPUs (AMD EPYC).", "r²SCAN single point with band energies (120 atoms, 15 k-points, bands at 18 k-points, cell with vacuum): 2.3 min on 16 vCPUs (AMD EPYC).", "HSE06 single point, 3 runs (cell with vacuum): from 2.4 min (48 atoms, 16 k-points) to 3.6 min (72 atoms, 9 k-points) on 16 vCPUs (AMD EPYC), summing to 8.8 min.", "Together these used 14 vCPU-hours.", "These runs were for 4 cuts of its faces together."]}}